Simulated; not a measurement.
{"formula": "Ca2PdIn8", "space_group": "P4/mmm", "property": "Bader charges", "method": {"name": "r²SCAN, with Bader's analysis of the density", "program": "our DFT code", "known_error": "In our tests on over 100 crystals, our DFT code's and VASP's mean charges of an element differed by 0.01 e in the median, and by about 0.3 e at most, in perchlorates, where our DFT code's match a calculation with all the electrons."}, "notes": ["Sites are numbered by element in the order of the structure's list, and are given only where an element's atoms differ by 0.05 e or more.", "A Bader charge is not an oxidation state: in a salt it's usually smaller, and in an alloy it also counts how the atoms share the space.", "Our own script averages the atoms' charges, and gives any maximum of the density on a bond between two like atoms of a non-metal or metalloid to those atoms.", "Electrons between the atoms, as in an electride, count as an atom's unless the density has a maximum there."], "structure": {"cell": {"a": 4.704, "c": 12.14}, "sites": [["Ca", "2g", 0, 0, 0.3092], ["Pd", "1a", 0, 0, 0], ["In", "2e", 0, 0.5, 0.5], ["In", "2h", 0.5, 0.5, 0.3033], ["In", "4i", 0, 0.5, 0.1247]], "relaxed_in": "r²SCAN", "starting_structure": "a calculated one from the Alexandria database"}, "values": {"mean_charges_e": {"Ca": 1.29, "Pd": -0.9, "In": -0.21}, "charges_of_unlike_sites_e": {"In1": -0.4, "In2": -0.46, "In3": 0.01}, "mean_basin_volumes_Å3": {"Ca": 14.3, "Pd": 21.9, "In": 27.3}}, "ground_state": {"method": "r²SCAN", "program": "our DFT code", "energy_above_hull_meV_per_atom": 19, "magnetic_order": "none"}, "run_times": {"this_property": ["Our DFT code, r²SCAN single point with Bader charges (11 atoms, 324 k-points): 14 s on 4 vCPUs (AMD EPYC)."]}}